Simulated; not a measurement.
{"formula": "MgInGa14", "space_group": "Amm2", "property": "electric field gradients and quadrupole couplings", "method": {"name": "r²SCAN", "program": "dft", "known_error": "In our tests on 74 crystals, 83 quadrupole couplings of various elements lay typically 10% from the measured ones, and within 25% four times in five, though small ones can be far off."}, "notes": ["The gradients are for atoms at rest. Vzz is the tensor's principal value of largest size. A coupling is the size of eQVzz/h, for the isotope's tabulated quadrupole moment Q (Stone, IAEA, INDC(NDS)-0833, 2021). A site's number counts its element's sites in the structure's order.", "Spin–orbit coupling is left out, which can move the gradients at and beside In. In our tests it moved some heavy elements' by next to nothing, and Bi's in Bi₂Se₃ by over half."], "caution": "Some of these results are doubtful; see the notes after them.", "values": {"sites": {"Mg": {"Vzz_1e21_V_per_m2": 0.75, "asymmetry": 0.03, "isotope": "25Mg", "quadrupole_coupling_size_MHz": 3.6, "highest_NQR_line_MHz": 1.08}, "In": {"Vzz_1e21_V_per_m2": 2.63, "asymmetry": 0.28, "isotope": "115In", "quadrupole_coupling_size_MHz": 49.1, "highest_NQR_line_MHz": 8.13}, "Ga1": {"Vzz_1e21_V_per_m2": 1.02, "asymmetry": 0.56, "Vzz_axis": "along c", "isotope": "69Ga", "quadrupole_coupling_size_MHz": 4.21, "highest_NQR_line_MHz": 2.21}, "Ga2": {"Vzz_1e21_V_per_m2": -2.44, "asymmetry": 0.31, "Vzz_axis": "along b", "isotope": "69Ga", "quadrupole_coupling_size_MHz": 10.1, "highest_NQR_line_MHz": 5.13}, "Ga3": {"Vzz_1e21_V_per_m2": 3.46, "asymmetry": 0.8, "Vzz_axis": "at 85° to its shortest bond (to Ga)", "isotope": "69Ga", "quadrupole_coupling_size_MHz": 14.3, "highest_NQR_line_MHz": 7.89}, "Ga4": {"Vzz_1e21_V_per_m2": 2.85, "asymmetry": 0.39, "Vzz_axis": "at 52° to its shortest bond (to Ga)", "isotope": "69Ga", "quadrupole_coupling_size_MHz": 11.8, "highest_NQR_line_MHz": 6.05}, "Ga5": {"Vzz_1e21_V_per_m2": 3.97, "asymmetry": 0.05, "Vzz_axis": "at 85° to its shortest bond (to Ga)", "isotope": "69Ga", "quadrupole_coupling_size_MHz": 16.4, "highest_NQR_line_MHz": 8.21}, "Ga6": {"Vzz_1e21_V_per_m2": 3.05, "asymmetry": 0.19, "Vzz_axis": "at 73° to its shortest bond (to Ga)", "isotope": "69Ga", "quadrupole_coupling_size_MHz": 12.6, "highest_NQR_line_MHz": 6.35}, "Ga7": {"Vzz_1e21_V_per_m2": 2.82, "asymmetry": 0.08, "Vzz_axis": "at 77° to its shortest bond (to Ga)", "isotope": "69Ga", "quadrupole_coupling_size_MHz": 11.7, "highest_NQR_line_MHz": 5.84}}}, "structure": {"cell": {"a": 7.87, "b": 7.706, "c": 9.95}, "sites": [["Mg", "2a", 0, 0, 0], ["In", "2a", 0, 0, 0.4689], ["Ga", "2b", 0.5, 0, -0.0086], ["Ga", "2b", 0.5, 0, 0.4344], ["Ga", "4c", 0.247, 0, 0.7886], ["Ga", "4c", 0.2489, 0, 0.23], ["Ga", "4d", 0, 0.2414, 0.7415], ["Ga", "4e", 0.5, 0.2642, 0.262], ["Ga", "8f", 0.2762, 0.2733, 0.0503]], "relaxed_in": "r²SCAN", "starting_structure": "a calculated one from the Alexandria database"}, "ground_state": {"method": "r²SCAN", "program": "dft", "energy_above_hull_meV_per_atom": 126, "magnetic_order": "none"}, "notes_on_the_results": {"notes": ["At Ga1, a coarser mesh of k-points changes the gradient by 11%.", "At Ga2, a coarser mesh of k-points changes the gradient by 6%.", "At Ga5, a coarser mesh of k-points changes the gradient by 8%.", "By Löwdin's projections, Ga3's p orbital along the axis of Vzz holds 0.61 electrons, and the two across it 0.68 each on average; Ga5's p orbital along the axis of Vzz holds 0.60 electrons, and the two across it 0.67 each on average; Ga6's p orbital along the axis of Vzz holds 0.58 electrons, and the two across it 0.63 each on average. These counts move charge from anions to cations, so they compare only between sites with like neighbours, and to about 0.03 electron. In our tests an imbalance of under 0.2 electron followed the gradient poorly.", "At Mg and In, a coarser mesh of k-points may change the gradient by up to a quarter, or by 0.04 × 10²¹ V/m² where it is small.", "Where the asymmetry is near 1, Vzz's sign and axis say little.", "The remaining notes are on the crystal's structure and ground state.", "The crystal's relaxation moved far from the starting structure."]}, "run_times": {"this_property": ["r²SCAN single point with electric field gradients, 2 runs (16 atoms): 12 s (300 k-points) and 44 s (700 k-points) on 16 vCPUs.", "r²SCAN single point (16 atoms, 300 k-points): 36 s on 16 vCPUs (Intel Xeon).", "Together these used 25 vCPU-minutes."]}}